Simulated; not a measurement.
{"formula": "RhPd4Pt4", "space_group": "I4/mmm", "property": "magnetic ordering temperature, exchange couplings and magnons", "method": {"name": "r²SCAN linear response, with a classical Monte Carlo", "program": "The DFT code and UppASD 6.0.2"}, "notes": ["The spins are turned slightly, with all the electrons free to relax, and the energy is mapped on E = −Σ J e·e over pairs of unit vectors, so a positive J favours parallel spins.", "The Curie–Weiss temperature is much rougher than an ordering temperature, and can have the wrong sign where couplings compete.", "A coupling's neighbours are the number of such pairs that an atom of its first site has, on average.", "The values leave out spin–orbit coupling.", "The remaining notes are on the crystal's structure and ground state.", "The magnetic orders were compared without spin–orbit coupling, which is strong on Rh, and can change which is lowest.", "r²SCAN can give a metal moments that are too large, or that the real one lacks, and can choose the wrong order."], "caution": "Some of these results are doubtful; see the notes after them.", "values": {"curie_temperature_K": 494, "mean_field_temperature_K": 636, "curie_weiss_temperature_K": 519, "model_keeps_the_order": true, "magnon_bandwidth_meV": 949, "mean_spins_with_what_they_induce_μB": {"Rh": 1.11, "Pd": 0.45, "Pt": 0.47}, "chief_couplings": [{"pair": "Pt–Pt", "distance_Å": 2.75, "neighbours": 2, "J_meV": 17.4}, {"pair": "Pt–Pt", "distance_Å": 2.79, "neighbours": 2, "J_meV": 8.4}, {"pair": "Rh–Pd", "distance_Å": 2.76, "neighbours": 4, "J_meV": 20.7}, {"pair": "Rh–Pt", "distance_Å": 2.76, "neighbours": 8, "J_meV": 16.6}, {"pair": "Pd–Pt", "distance_Å": 2.76, "neighbours": 4, "J_meV": 11.3}, {"pair": "Pd–Pt", "distance_Å": 2.78, "neighbours": 2, "J_meV": 10.9}, {"pair": "Pd–Pd", "distance_Å": 2.78, "neighbours": 4, "J_meV": 8.4}]}, "structure": {"cell": {"a": 8.317, "c": 3.908}, "sites": [["Rh", "2a", 0, 0, 0], ["Pd", "8i", 0.3313, 0, 0], ["Pt", "8h", 0.3348, 0.3348, 0]], "relaxed_in": "r²SCAN", "starting_structure": "a calculated one from the Alexandria database"}, "ground_state": {"method": "r²SCAN", "program": "dft", "energy_above_hull_meV_per_atom": 23, "magnetic_order": "ferromagnetic"}, "notes_on_the_results": {"notes": ["In this calculation it is a metal.", "All of one atom's couplings add up to: Rh +181, Pd +165, Pt +159 meV. The model fades them out between 12 and 24 Å, and each sum is of the faded ones, though the chief couplings are given whole.", "In the model this order is stable against every small turn, so no spiral, canting or other order lies lower. But the DFT code, with all the couplings that its k-mesh gives and none faded out, warned that the order is unstable. So it is doubtful that the order holds, though the model keeps it.", "Moments this small change their size as they turn, which the model leaves out, so the temperatures may be wrong by a factor of two or more. Couplings that oppose this order cancel 30% of those that favour it. The Monte Carlo's figure is sensitive to errors in that share.", "The magnons are from linear spin-wave theory without anisotropy, and the stiffness D of ħω = Dq² is 456 meV Å². That is an exchange stiffness A of 6.4 pJ/m. But the long waves depend too much on distant couplings for that to be given as a value. The higher magnons would be broadened by the electrons' spin flips. The model holds these small moments at a fixed size, so its magnons may be far off.", "The response is on a k-mesh of 648 points, with a smearing of 0.1 eV.", "A metal's distant couplings converge slowly. In our test on 142 metals of up to 16 atoms, by the force theorem, a k-mesh 1.5 times as fine, with the couplings faded out by 36 Å, changed the mean-field temperature by a median 1%. It changed those stiffnesses and magnon speeds that we would give as values by a median 3%, and one in ten by over 14%, and it reversed the order's stability against small turns in 9 of the metals."]}, "run_times": {"this_property": ["r²SCAN single point (9 atoms, 160 k-points, spin-polarised, light settings): 13 s on 4 vCPUs (Intel Xeon).", "r²SCAN single point with exchange couplings (9 atoms, 648 k-points, spin-polarised): 9.7 min on 16 vCPUs (Intel Xeon).", "UppASD, classical Heisenberg Monte Carlo temperature scan with the model's ground state and spin waves (9 spins and 17,474 couplings per cell, supercells of some thousands of spins): 14 min on 4 vCPUs (AMD EPYC).", "Together these used 3.5 vCPU-hours."]}}